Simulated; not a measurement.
{"formula": "InAs", "crystal": "InAs", "space_group": "F-43m", "property": "how much a point defect lowers the lattice thermal conductivity", "of": {"defect": "Sc on In's site", "site": "4a (0, 0, 0)", "charge": 0, "unpaired_electrons": 0, "guest's_distance_from_that_site_in_r²SCAN_Å": 0.0, "masses_amu": {"Sc": 45.0, "In": 114.8}, "1e20_per_cm3_as_percent_of_the_atoms": 0.29}, "series": ["Defects on In's site in InAs, at a charge of 0, as scatterers of heat", "Sc on In's site in InAs, at each charge, as a scatterer of heat", "Sc on In's site in different crystals, at a charge of 0, as a scatterer of heat"], "method": {"programs": "VASP 6.6.1 for the forces, phono3py 4.13 for three-phonon scattering and the Boltzmann equation, FourPhonon 1.3 for four-phonon scattering, and our own scripts for the sum over the three lowest branches, isotope scattering (by Tamura's formula), relaxations, force constants and T-matrix", "steps": ["The defect's spin and starting structure were taken from a separate search of ours in VASP, among several structures. By that search's energies in r²SCAN+rVV10, set against HSE06's band edges, this is its stable charge for Fermi levels from 0 to 0.43 eV above the valence-band top, in a gap of 0.43 eV.", "It was relaxed in r²SCAN in supercells of 64 and 216 sites, and from r²SCAN's structure in HSE06 and in PBEsol in 64, each at that method's own lattice constants. Since one k-point can distort a defect in the small supercell, r²SCAN relaxed it there with 4 symmetric ones, and the force that one alone then leaves was taken out of the other two methods' relaxations. Its distances and stretching constants are given for the large supercell in r²SCAN, and for the small one in the other two.", "In each of those, force constants were calculated for the guest and its first neighbours, and for any far-moved or spin-bearing atoms and their neighbours, by moves of ±0.02 Å, with symmetry used for equivalent atoms. In r²SCAN's small supercell that was done for the nearest 17 atoms, out to about the second neighbours, and every method takes the outer ones' part from there. HSE06 and PBEsol take the change from the small supercell to the large one from r²SCAN. Further out, to about 12 Å, the change in the force constants comes from the defect's strain and the pure crystal's third-order constants.", "Each phonon's rate of scattering is the T-matrix's, which holds to all orders for one defect in an endless crystal (after Mingo and others, 2010). It's averaged over the defect's orientations, multiplied by the concentration, and added to the phonon's other rates. A rate that is given for a frequency is a weighted mean over the phonons within about 12% of it, each scaled to it as the fourth power (or within about 20% and as the square, for the pure crystal's). So near a sharp resonance it can be far from the rate at that very frequency. Mass and bonds interfere, so their separate parts don't add up to the whole. A resonance here is a frequency at which one scattering channel's phase shift rises through an odd multiple of π/2, where that channel scatters as strongly as it can. It may be sharp or very broad, and is counted only if the shift goes on by at least 0.1π before it falls back. The shifts are found with the crystal's spectrum smoothed over about 0.2% of its highest frequency, so a resonance that needs a sharper feature of that spectrum, such as a flat band's edge, isn't counted. In 200 tests on coarser grids of frequencies and wavevectors, 96% gave the same result within 3%. In the others the lowest resonance moved by up to 60%, or was found on only one grid.", "The pure crystal was relaxed in each method, at 0 K and with no thermal expansion. HSE06's was relaxed in r²SCAN with the hybrid's change in the forces and stress added, as found in a supercell of 64 atoms.", "Its harmonic force constants come from moving each atom by ±0.02 Å, in r²SCAN in a supercell of 216 atoms. HSE06's and PBEsol's are those, plus the method's own difference from r²SCAN in 64 atoms. Each supercell has one k-point, away from Γ, and a cutoff of 420 eV. The host's In has its d shell in the PAW core. The dipoles' long-range part has VASP's Born charges in PBEsol, and the electronic permittivity in HSE06 from our DFT code. It's multiplied by 1.01 in HSE06 and 0.86 in PBEsol, as fitted to their distant force constants.", "Its third- and fourth-order constants were fitted to the forces in small, randomly shaken supercells, in r²SCAN and in PBEsol. HSE06 has no fit of its own. It takes r²SCAN's, with the third order multiplied by 1.03, the ratio of the two methods' cubic forces in one shaken supercell.", "The conductivity is the lattice's alone, with three-phonon, four-phonon and natural isotope scattering, and is a mean over directions unless one is named. Relaxation times were summed over a mesh of 29,791 wavevectors, except in the three lowest branches, which our own script summed over 6,000 distinct ones that crowd towards Γ. There the three- and four-phonon rates are interpolated, with the three-phonon ones near Γ calculated on meshes two and four times as fine. For longer waves than were calculated, both are taken to fall as the square of the frequency. What the full solution of the Boltzmann equation adds to the relaxation times' result was taken from a mesh of 9,261 wavevectors, and the tunnelling between branches was added."], "known_error": "This method missed our pass mark against measurements at 300 K. For 11 impurities that give few free carriers, r²SCAN's added thermal resistivity is typically off by a factor of 1.6, either way, where the mark was 1.5. The worst three are off by 2.5 to 3, and the conductivity itself typically by 22%. Of 21 pairs of their samples that differ clearly, 15 are in the right order. A twelfth impurity gave no result. The change in the force constants is cut off beyond the nearest atoms, in every method alike. Against r²SCAN's own forces for a frozen sound wave, on ten dopants, that put the bonds' part of the scattering off by about 10% in the middle of the acoustic band, and by a typical factor of 1.5 (2.7 at worst) at the lowest frequencies tested, either way. Against published calculations of 12 defects, r²SCAN's added resistivity is within 40% for nine. For three shallow dopants it's about two to four times smaller than theirs, which we haven't explained."}, "results": {"r²SCAN": {"mean_conductivity_at_300_K_W_per_m_K": {"pure": 25.3, "1e17 per cm³": 25.3, "1e18 per cm³": 25.1, "1e19 per cm³": 23.5, "1e20 per cm³": 16.4, "1e21 per cm³": 7.85}, "defects_per_cm3_that_lower_it_by": {"a tenth": 1.5e+19, "half": 2.5e+20}, "with_1e20_defects_per_cm3": {"fall_at_300_K_percent": 35, "added_thermal_resistivity_at_300_K_m_K_per_kW": 21, "conductivity_at_300_K_with_part_of_the_scattering_W_per_m_K": {"the change of mass alone": 21.5, "the change of the bonds alone": 17.7}, "other_conductivities_W_per_m_K": {"at 200 K": {"pure": 42.9, "with_defects": 23.4}, "at 400 K": {"pure": 17.5, "with_defects": 12.6}, "at 600 K": {"pure": 10.3, "with_defects": 8.39}, "with boundaries that limit free paths to 20 nm, at 300 K": {"pure": 3.37, "with_defects": 2.85}, "with boundaries that limit free paths to 100 nm, at 300 K": {"pure": 7.73, "with_defects": 5.65}, "with boundaries that limit free paths to 1000 nm, at 300 K": {"pure": 16.4, "with_defects": 10.3}}, "below_which_half_of_the_heat_is_carried_by_relaxation_times_at_300_K": {"frequency_THz": {"pure": 1.1}, "free_path_nm": {"pure": 420}}, "mean_scattering_rates_of_phonons_at_300_K_per_ns": {"0.5 THz": {"by_the_defects": 0.15, "by_their_mass_alone": 0.023, "by_their_bonds_alone": 0.12, "in_the_pure_crystal": 2.8}, "1 THz": {"by_the_defects": 4.4, "by_their_mass_alone": 0.51, "by_their_bonds_alone": 4.1, "in_the_pure_crystal": 5.0}, "1.5 THz": {"by_the_defects": 30, "by_their_mass_alone": 6.2, "by_their_bonds_alone": 28, "in_the_pure_crystal": 29}, "2 THz": {"by_the_defects": 50, "by_their_mass_alone": 27, "by_their_bonds_alone": 19, "in_the_pure_crystal": 100}}}, "lowest_resonance": {"frequency_THz": 2.3}, "the_guest's_neighbours": [{"to": "4 As", "distance_Å": 2.64, "stretching_constant_eV_per_Å2": 5.4}], "In's_neighbours_in_the_pure_crystal": [{"to": "4 As", "distance_Å": 2.65, "stretching_constant_eV_per_Å2": 5.2}], "principal_stiffnesses_against_moving_that_atom_alone_eV_per_Å2": {"Sc": [8.8, 8.8, 8.8], "In in the pure crystal": [8.2, 8.2, 8.2]}}, "HSE06": {"mean_conductivity_at_300_K_W_per_m_K": {"pure": 28.4, "1e17 per cm³": 28.4, "1e18 per cm³": 28.2, "1e19 per cm³": 26.3, "1e20 per cm³": 18.2, "1e21 per cm³": 8.52}, "defects_per_cm3_that_lower_it_by": {"a tenth": 1.4e+19, "half": 2.3e+20}, "with_1e20_defects_per_cm3": {"fall_at_300_K_percent": 36, "added_thermal_resistivity_at_300_K_m_K_per_kW": 20, "conductivity_at_300_K_with_part_of_the_scattering_W_per_m_K": {"the change of mass alone": 24.3, "the change of the bonds alone": 19.6}, "other_conductivities_W_per_m_K": {"at 200 K": {"pure": 47.7, "with_defects": 25.7}, "at 400 K": {"pure": 19.9, "with_defects": 14.1}, "at 600 K": {"pure": 11.9, "with_defects": 9.45}, "with boundaries that limit free paths to 20 nm, at 300 K": {"pure": 3.5, "with_defects": 2.96}, "with boundaries that limit free paths to 100 nm, at 300 K": {"pure": 8.21, "with_defects": 6.0}, "with boundaries that limit free paths to 1000 nm, at 300 K": {"pure": 18.0, "with_defects": 11.2}}, "below_which_half_of_the_heat_is_carried_by_relaxation_times_at_300_K": {"frequency_THz": {"pure": 1.1}, "free_path_nm": {"pure": 470}}, "mean_scattering_rates_of_phonons_at_300_K_per_ns": {"0.5 THz": {"by_the_defects": 0.13, "by_their_mass_alone": 0.02, "by_their_bonds_alone": 0.11, "in_the_pure_crystal": 2.5}, "1 THz": {"by_the_defects": 3.5, "by_their_mass_alone": 0.43, "by_their_bonds_alone": 3.2, "in_the_pure_crystal": 4.1}, "1.5 THz": {"by_the_defects": 28, "by_their_mass_alone": 4.6, "by_their_bonds_alone": 29, "in_the_pure_crystal": 23}, "2 THz": {"by_the_defects": 47, "by_their_mass_alone": 29, "by_their_bonds_alone": 20, "in_the_pure_crystal": 88}}}, "lowest_resonance": {"frequency_THz": 2.4}, "the_guest's_neighbours": [{"to": "4 As", "distance_Å": 2.64, "stretching_constant_eV_per_Å2": 5.4}], "In's_neighbours_in_the_pure_crystal": [{"to": "4 As", "distance_Å": 2.65, "stretching_constant_eV_per_Å2": 5.3}], "principal_stiffnesses_against_moving_that_atom_alone_eV_per_Å2": {"Sc": [8.8, 8.8, 8.8], "In in the pure crystal": [8.4, 8.4, 8.4]}}, "PBEsol": {"mean_conductivity_at_300_K_W_per_m_K": {"pure": 21.6, "1e17 per cm³": 21.5, "1e18 per cm³": 21.3, "1e19 per cm³": 19.6, "1e20 per cm³": 13.0, "1e21 per cm³": 6.3}, "defects_per_cm3_that_lower_it_by": {"a tenth": 1.1e+19, "half": 2e+20}, "with_1e20_defects_per_cm3": {"fall_at_300_K_percent": 40, "added_thermal_resistivity_at_300_K_m_K_per_kW": 30, "conductivity_at_300_K_with_part_of_the_scattering_W_per_m_K": {"the change of mass alone": 18.4, "the change of the bonds alone": 14.0}, "other_conductivities_W_per_m_K": {"at 200 K": {"pure": 37.1, "with_defects": 18.6}, "at 400 K": {"pure": 14.6, "with_defects": 9.94}, "at 600 K": {"pure": 8.51, "with_defects": 6.64}, "with boundaries that limit free paths to 20 nm, at 300 K": {"pure": 3.21, "with_defects": 2.6}, "with boundaries that limit free paths to 100 nm, at 300 K": {"pure": 7.06, "with_defects": 4.79}, "with boundaries that limit free paths to 1000 nm, at 300 K": {"pure": 14.2, "with_defects": 8.18}}, "below_which_half_of_the_heat_is_carried_by_relaxation_times_at_300_K": {"frequency_THz": {"pure": 1.0}, "free_path_nm": {"pure": 360}}, "mean_scattering_rates_of_phonons_at_300_K_per_ns": {"0.5 THz": {"by_the_defects": 0.29, "by_their_mass_alone": 0.027, "by_their_bonds_alone": 0.26, "in_the_pure_crystal": 3.2}, "1 THz": {"by_the_defects": 12, "by_their_mass_alone": 0.68, "by_their_bonds_alone": 12, "in_the_pure_crystal": 7.5}, "1.5 THz": {"by_the_defects": 47, "by_their_mass_alone": 11, "by_their_bonds_alone": 41, "in_the_pure_crystal": 40}, "2 THz": {"by_the_defects": 44, "by_their_mass_alone": 26, "by_their_bonds_alone": 20, "in_the_pure_crystal": 110}}}, "lowest_resonance": {"frequency_THz": 2.2}, "the_guest's_neighbours": [{"to": "4 As", "distance_Å": 2.62, "stretching_constant_eV_per_Å2": 5.3}], "In's_neighbours_in_the_pure_crystal": [{"to": "4 As", "distance_Å": 2.65, "stretching_constant_eV_per_Å2": 5.2}], "principal_stiffnesses_against_moving_that_atom_alone_eV_per_Å2": {"Sc": [8.4, 8.4, 8.4], "In in the pure crystal": [7.9, 7.9, 7.9]}}}, "agreement": "At 300 K, 1e20 of these defects per cm³ lower the mean conductivity by 35% in r²SCAN, 36% in HSE06 and 40% in PBEsol. So the methods roughly agree on the added resistivity, whose largest value is 1.53 times the smallest. Beside that of the In that it replaces, the guest's mean stiffness is 8% higher in r²SCAN, 6% higher in HSE06 and 7% higher in PBEsol. In every method the change of the bonds alone scatters more than that of mass. The lowest resonance is at 2.3 THz in r²SCAN, 2.4 THz in HSE06 and 2.2 THz in PBEsol.", "structure": {"host": {"cell_in_Å": {"r²SCAN": {"a": 6.131}, "HSE06": {"a": 6.109}, "PBEsol": {"a": 6.123}}, "sites_in_r²SCAN": [["In", "4a", 0.0, 0.0, 0.0], ["As", "4c", 0.25, 0.25, 0.25]], "starting_structure": "a measured one from the Crystallography Open Database"}, "the_guest's_place_in_r²SCAN_as_fractions_of_the_cell": [0.0, 0.0, 0.0], "nearby_atoms_in_r²SCAN_in_Å_from_the_guest_with_x_along_a_and_y_in_the_plane_of_a_and_b": [["Sc", 0.0, 0.0, 0.0], ["As", 1.52, 1.52, 1.52], ["As", -1.52, -1.52, 1.52], ["As", -1.52, 1.52, -1.52], ["As", 1.52, -1.52, -1.52], ["In", 3.07, 3.07, 0.01], ["In", -3.07, -3.07, 0.01], ["In", -3.07, 0.01, -3.07], ["In", -0.01, 3.07, -3.07], ["In", 3.07, 0.01, 3.07], ["In", -0.01, -3.07, 3.07], ["In", 3.07, -3.07, -0.01], ["In", 0.01, -3.07, -3.07], ["In", 3.07, -0.01, -3.07], ["In", -3.07, 3.07, -0.01], ["In", -3.07, -0.01, 3.07], ["In", 0.01, 3.07, 3.07]]}, "notes": {"on all the methods": ["These values are for this defect alone, spread at random, with no clusters or precipitates. The higher concentrations may be far more than the crystal can dissolve.", "Spin–orbit coupling is left out.", "In r²SCAN, the added resistivity at 1e20 per cm³ changes by 1.8% without the finest mesh of wavevectors, by relaxation times, and by 4.3% if the second neighbours' own force constants come from the strain alone.", "The pure crystal's band gap closes, or nearly so, at Γ in r²SCAN and PBEsol. The supercells' k-points avoid Γ, and have a gap.", "The pure crystal's own force constants and scattering rates were calculated once beforehand, in 125 core-hours, which the runs below leave out."], "on r²SCAN": ["Left free, it lost some of the symmetry of r²SCAN's structure in the small supercell, but gained under 1 meV by that. The single k-point lacks that symmetry too and is the likely cause, so it was relaxed again with the symmetry held, and that is the structure used."]}, "run_times": ["r²SCAN relaxation in VASP, 3 runs (64 to 216 atoms): 500 to 803 s each on 32 vCPUs (AMD EPYC, Intel Xeon).", "r²SCAN relaxation in VASP (64 atoms): 72 s on 16 vCPUs (Intel Xeon).", "r²SCAN force constants in VASP (64 atoms): 674 s on 16 vCPUs (Intel Xeon).", "the change in the force constants, and the supercell's stability, 4 runs: 1 to 3 s each on 4 vCPUs (AMD EPYC, Intel Xeon).", "r²SCAN force constants in VASP, 2 runs (216 atoms): 1,684 to 1,772 s each on 32 vCPUs (AMD EPYC, Intel Xeon).", "the T-matrix, and the Boltzmann equation in phono3py, 3 runs: 325 to 508 s each on 16 vCPUs (AMD EPYC, Intel Xeon).", "the scattering's phase shifts, for any resonances, 3 runs: 74 to 83 s each on 16 vCPUs (AMD EPYC).", "HSE06 relaxation in VASP (64 atoms): 410 s on 16 vCPUs (Intel Xeon).", "HSE06 force constants in VASP (64 atoms): 1,680 s on 16 vCPUs (AMD EPYC).", "PBEsol relaxation in VASP, 2 runs (64 atoms): 311 to 326 s each on 16 vCPUs (AMD EPYC, Intel Xeon).", "PBEsol force constants in VASP (64 atoms): 215 s on 16 vCPUs (AMD EPYC)."]}